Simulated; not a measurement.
{"formula": "NaLiTlCl3", "space_group": "P2_1/m", "property": "orbital make-up of the electronic states", "method": {"name": "r²SCAN+rVV10, with Löwdin's projections of the states", "program": "our DFT code", "known_error": "In our tests on 61 crystals, our DFT code and VASP agreed within 0.05 eV on a centre and 1 point on a share nine times in ten, but another choice of orbitals often changes a share by 10 to 60% of itself, and typically moves a centre by 0.1 eV, or by 0.3 for an early metal's d and 0.7 for a metal's p."}, "notes": ["Our DFT code projects the states on free atoms' orbitals, made orthogonal by Löwdin's method, and our own script averages over energy, so counts and shares are approximate.", "A shell's centre is the mean energy of the middle 80% of its filled states, over all its element's atoms, and its marks are the means around their 10% and 90% points. Its count includes its share of the bonds, so a formally empty shell has one too.", "Energies are from the valence-band top, and states are counted down to −17 eV. A shell may have gaps between its marks, so its centre is a mean and needn't be a level. Weight in a distant band can pull a mark far out, and the centre too.", "The shares of the highest filled and the lowest empty state are means over any states that are degenerate with them. Those within 0.3 eV can differ, since a flatter band nearby can outweigh that state.", "The rest of the states lies in shells that aren't named, such as most elements' outer s, or in no orbital, as between the atoms. Most metals' empty p shells aren't projected on, so their neighbours' counts and shares take in part of that weight.", "These states are calculated without spin–orbit coupling, which would split Tl 6p.", "The remaining notes are on the crystal's structure and ground state.", "Without spin–orbit coupling, the gap in r²SCAN+rVV10 of a halide of Tl or Pb is typically about 10% too narrow.", "With spin–orbit coupling a gap in r²SCAN+rVV10 is usually too narrow, so it needn't be nearer the real one than the gap without."], "structure": {"cell": {"a": 8.405, "b": 4.113, "c": 9.074, "beta": 105.65}, "sites": [["Na", "2e", 0.163, 0.25, 0.1369], ["Li", "2e", 0.5948, 0.25, 0.6116], ["Tl", "2e", 0.7087, 0.25, 0.2285], ["Cl", "2e", 0.0425, 0.25, 0.8273], ["Cl", "2e", 0.3143, 0.25, 0.4614], ["Cl", "2e", 0.6104, 0.25, 0.8693]], "relaxed_in": "r²SCAN+rVV10", "starting_structure": "a calculated one from the Alexandria database"}, "values": {"filled_shells": {"Tl 6s": {"electrons_per_atom": 1.9, "centre_eV": -2.88, "lower_mark_eV": -4.3, "upper_mark_eV": -0.3}, "Tl 6p": {"electrons_per_atom": 0.7, "centre_eV": null, "lower_mark_eV": null, "upper_mark_eV": -1.2}, "Cl 3p": {"electrons_per_atom": 5.7, "centre_eV": -1.72, "lower_mark_eV": -2.9, "upper_mark_eV": -0.8}}, "shares_within_0.3_eV_of_the_valence_band_top_percent": {"Cl 3p": 69, "Tl 6s": 28, "Tl 6p": 1, "the rest": 2}, "shares_within_0.3_eV_of_the_conduction_band_bottom_percent": {"Tl 6p": 74, "Cl 3p": 10, "Tl 6s": 1, "the rest": 16}, "shares_of_the_highest_filled_state_percent": {"Cl 3p": 73, "Tl 6s": 26, "Tl 6p": 1, "the rest": 1}, "shares_of_the_lowest_empty_state_percent": {"Tl 6p": 77, "Cl 3p": 11, "the rest": 12}}, "ground_state": {"method": "r²SCAN+rVV10", "program": "our DFT code", "energy_above_hull_meV_per_atom": 46, "magnetic_order": "none"}, "notes_on_the_results": {"notes": ["Part of Tl 6p lies far down, among the s bands, which pull its lower mark down to −13.8 eV, and can pull its centre too, which comes out at −4.17 eV, so neither is given as a value."]}, "run_times": {"this_property": ["Our DFT code, r²SCAN+rVV10 single point with density of states (12 atoms, 54 k-points, 686-point k-mesh for the density of states): 33 s on 16 vCPUs (Intel Xeon)."]}}